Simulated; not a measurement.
{"material": "amorphous B₆₁C₂₁N₁₈ at 2.033 g/cm³", "family": "covalent amorphous films", "design": {"base": "B", "second": "C", "second_percent": 21, "third": "N", "third_percent": 18, "fourth": null, "fourth_percent": 0, "packing": 67}, "nominal_atomic_percent": {"B": 61.0, "C": 21.0, "N": 18.0}, "method": "One cell of this glass, which learned potentials quenched from the melt and DFT then relaxed. One cell's values scatter about the glass's. Springs hindered gas molecules from forming while it was hot, and where there is Si they also hinder any O from bonding to C or H. The density is an input. So fast a quench leaves far more dangling bonds than a real film has, and the composition may really crystallise or unmix. VASP then calculated the cells in r²SCAN+rVV10 at one k-point, without spin. A cell counts as relaxed if no force is over 0.15 eV/Å. A learned potential proposes how the ions follow a strain or a field, and directions in which it slides are pinned. That can leave one cell's modulus a fifth too high. The moduli are Voigt's averages, an upper bound. Neighbours are counted within 0.4 Å of the sum of their covalent radii but not across four-membered rings, and their means are over the atoms other than hydrogen. The mean bond length averages each kind of bond's median, and leaves out bonds to hydrogen. The formation energy is from the elements' crystals and molecules, whose runs had their own cutoff and k-meshes, with no correction. The electrons' responses are plain r²SCAN's. The spectrum is of independent electrons on a finer mesh, with the empty bands raised by HSE06's shift. The index is at 633 nm, from ε∞ in a finite field, with that spectrum's dispersion. A defect's absorption can pull a cell's index below √ε∞.", "check_against_measurements": {"summary": "Against measurements on deposited films, at their measured densities, this method's mean error, and its root-mean-square error in a change, were: Young's modulus 15% high and 31% (9 cases, and 4 with no value); index 31% high and 76% (10 cases, and 7 with no value); dielectric constant κ 4% low and 23% (13 cases, and 1 with no value). Over amorphous materials of all sorts, they were 1% high and 2% for 50 bond lengths, and 1% high and 13% for 53 coordination numbers. The index did no better than predicting no change. No formation energy or thermal conductivity was compared.", "properties": {"Young's modulus": {"bar": "missed, with an error in a change of 31%, against a bar of 22% and 143% for predicting no change", "least_change_taken_as_resolved": "37%"}, "dielectric constant κ": {"bar": "missed, with an error in a change of 23%, against a bar of 15% and 40% for predicting no change", "least_change_taken_as_resolved": "27%"}, "mean bond length": {"bar": "missed, with an error in a change of 2.7% among films, against a bar of 2% and 22% for predicting no change", "least_change_taken_as_resolved": "4%"}, "mean coordination number": {"bar": "missed, with an error in a change of 13% (15% among films), against a bar of 10% and 69% for predicting no change", "least_change_taken_as_resolved": "17%"}}, "failed": {"refractive index": "an error in a change of 76%, against a bar of 3.5% and 18% for predicting no change"}}, "atoms_in_the_cell": {"B": 62, "C": 21, "N": 18}, "density_g_per_cm3": 2.033, "youngs_modulus_gpa": 197.892, "mean_coordination": 3.782, "mean_bond_length_angstrom": 1.612, "formation_energy_ev_per_atom": -0.11, "pressure_gpa": -4.947, "bulk_modulus_gpa": 134.546, "shear_modulus_gpa": 78.85, "hse06_gap_between_levels_at_gamma_ev": 0.968, "failures": ["It gave no response to a field. The electrons didn't reach self-consistency."], "structure_from_the_learned_potential": {"cubic_cell_side_angstrom": 9.863, "positions_angstrom": {"B": [[9.845, 3.649, 3.216], [3.239, 3.201, 5.11], [7.395, 0.348, 0.293], [4.583, 9.798, 5.118], [4.037, 4.865, 1.525], [8.535, 1.606, 0.949], [8.993, 1.488, 4.435], [4.616, 5.218, 4.145], [1.025, 8.672, 8.297], [3.075, 8.352, 6.916], [4.729, 4.145, 5.548], [8.984, 9.433, 3.882], [2.332, 4.07, 7.15], [8.546, 6.67, 1.037], [5.243, 3.264, 3.091], [7.097, 6.188, 5.221], [5.815, 0.663, 1.34], [5.184, 2.136, 0.549], [3.795, 7.689, 3.406], [7.617, 1.902, 9.252], [3.277, 0.343, 8.692], [7.739, 3.262, 0.562], [7.32, 1.033, 2.042], [3.562, 2.362, 0.416], [1.814, 4.05, 1.863], [9.841, 6.739, 9.398], [7.463, 7.697, 8.823], [3.092, 6.09, 5.653], [1.015, 7.788, 1.989], [5.036, 7.647, 5.202], [0.682, 0.327, 1.985], [6.164, 2.402, 1.967], [3.75, 7.357, 1.536], [0.604, 2.561, 8.281], [8.746, 2.334, 6.672], [3.974, 5.549, 9.076], [2.048, 4.236, 9.657], [6.345, 4.106, 8.598], [8.066, 3.849, 4.821], [8.528, 8.233, 2.817], [2.787, 9.406, 2.946], [5.034, 9.372, 2.344], [5.614, 4.645, 6.913], [6.081, 6.42, 7.777], [7.377, 4.395, 7.215], [8.397, 5.705, 3.205], [9.821, 1.0, 8.97], [7.347, 8.896, 4.573], [1.867, 1.947, 3.474], [1.923, 6.406, 7.826], [0.667, 5.394, 1.798], [5.05, 2.601, 4.672], [9.167, 3.579, 9.191], [1.169, 2.178, 5.886], [7.852, 2.671, 2.229], [8.006, 4.788, 9.04], [5.738, 0.782, 9.49], [1.279, 1.823, 9.742], [6.404, 7.372, 2.945], [5.238, 8.878, 7.708], [7.683, 0.565, 3.592], [8.371, 9.062, 9.184]], "C": [[2.526, 8.038, 2.229], [8.614, 2.827, 3.695], [3.002, 4.54, 5.79], [0.767, 3.4, 9.621], [0.29, 6.72, 1.053], [4.0, 6.131, 0.673], [6.833, 5.748, 6.658], [4.504, 8.68, 6.294], [6.73, 0.501, 4.764], [8.247, 6.382, 9.371], [0.19, 1.196, 0.816], [6.473, 7.538, 4.568], [4.139, 9.308, 3.705], [6.311, 2.804, 9.471], [5.547, 1.178, 5.025], [3.05, 3.76, 0.956], [7.817, 6.955, 2.394], [8.856, 2.094, 8.221], [9.848, 8.889, 2.618], [5.088, 7.781, 2.259], [2.543, 5.073, 8.432]], "N": [[9.698, 9.423, 8.703], [2.244, 2.148, 4.903], [1.432, 2.925, 7.118], [1.881, 0.681, 2.81], [4.784, 0.138, 8.56], [9.687, 1.637, 5.716], [9.585, 5.008, 2.803], [5.271, 5.278, 8.383], [1.287, 3.157, 2.864], [6.145, 7.814, 8.196], [2.399, 9.214, 7.925], [8.015, 3.475, 6.222], [4.011, 6.601, 4.539], [0.886, 7.233, 8.352], [7.763, 5.213, 4.39], [4.673, 4.596, 2.861], [2.6, 6.986, 6.656], [2.731, 1.401, 9.588]]}}, "structure_relaxed_by_dft": {"cubic_cell_side_angstrom": 9.863, "positions_angstrom": {"B": [[9.825, 3.658, 3.255], [3.222, 3.204, 5.204], [7.425, 0.401, 0.254], [4.667, 9.777, 5.092], [4.024, 4.821, 1.546], [8.506, 1.68, 0.912], [8.885, 1.472, 4.434], [4.605, 5.183, 4.163], [1.021, 8.655, 8.279], [3.102, 8.337, 6.922], [4.693, 4.151, 5.566], [9.073, 9.492, 3.87], [2.318, 4.076, 7.219], [8.559, 6.69, 1.049], [5.284, 3.244, 3.051], [7.055, 6.188, 5.201], [5.81, 0.669, 1.261], [5.152, 2.134, 0.473], [3.788, 7.655, 3.403], [7.639, 1.958, 9.258], [3.301, 0.324, 8.664], [7.717, 3.338, 0.561], [7.326, 1.071, 2.0], [3.529, 2.333, 0.42], [1.805, 4.047, 1.918], [9.841, 6.709, 9.412], [7.5, 7.672, 8.889], [3.121, 6.07, 5.698], [0.989, 7.813, 1.977], [5.074, 7.629, 5.213], [0.695, 0.424, 2.085], [6.147, 2.408, 1.885], [3.695, 7.327, 1.545], [0.595, 2.566, 8.296], [8.72, 2.356, 6.627], [3.96, 5.53, 9.087], [1.993, 4.182, 9.725], [6.303, 4.12, 8.573], [8.023, 3.855, 4.783], [8.519, 8.249, 2.919], [2.822, 9.423, 2.913], [5.05, 9.362, 2.248], [5.593, 4.566, 6.964], [6.06, 6.452, 7.751], [7.329, 4.392, 7.184], [8.394, 5.731, 3.222], [9.816, 0.987, 8.729], [7.45, 8.876, 4.558], [1.901, 1.966, 3.52], [1.925, 6.388, 7.875], [0.69, 5.414, 1.871], [5.144, 2.595, 4.7], [9.098, 3.551, 9.138], [1.153, 2.187, 5.884], [7.816, 2.741, 2.189], [7.989, 4.777, 9.048], [5.792, 0.768, 9.418], [1.254, 1.648, 9.671], [6.415, 7.344, 2.974], [5.29, 8.882, 7.682], [7.628, 0.55, 3.506], [8.34, 9.086, 9.203]], "C": [[2.514, 8.066, 2.204], [8.574, 2.844, 3.673], [3.016, 4.538, 5.869], [0.702, 3.362, 9.645], [0.287, 6.722, 1.082], [4.034, 6.112, 0.705], [6.759, 5.746, 6.618], [4.536, 8.67, 6.272], [6.902, 0.529, 4.84], [8.25, 6.357, 9.388], [0.197, 1.338, 0.908], [6.488, 7.546, 4.551], [4.214, 9.269, 3.648], [6.261, 2.827, 9.462], [5.651, 1.148, 5.054], [3.016, 3.715, 0.987], [7.83, 6.988, 2.398], [8.828, 2.104, 8.153], [0.012, 8.924, 2.617], [5.072, 7.755, 2.273], [2.503, 5.039, 8.514]], "N": [[9.684, 9.429, 8.624], [2.3, 2.123, 4.942], [1.416, 2.946, 7.132], [1.934, 0.703, 2.838], [4.807, 0.144, 8.514], [9.671, 1.675, 5.688], [9.605, 5.046, 2.868], [5.221, 5.316, 8.353], [1.285, 3.167, 2.939], [6.187, 7.827, 8.198], [2.417, 9.188, 7.922], [7.975, 3.484, 6.181], [4.031, 6.591, 4.542], [0.891, 7.21, 8.384], [7.703, 5.216, 4.359], [4.633, 4.553, 2.877], [2.65, 6.958, 6.713], [2.716, 1.34, 9.574]]}}, "run_times": ["melt and quenches on learned NEPs in LAMMPS, and an anneal on PET-MAD-S 1.6, 6 runs (99 to 101 atoms): 5,552 to 5,737 s each on 4 vCPUs (AMD EPYC).", "r²SCAN+rVV10 relaxation in VASP, 6 runs (99 to 101 atoms): 364 to 812 s each on 16 vCPUs (AMD EPYC, Intel Xeon).", "r²SCAN response to a field in VASP, 2 runs (99 to 101 atoms): 940 to 1,188 s each on 16 vCPUs (AMD EPYC, Intel Xeon).", "r²SCAN response to a field in VASP (again, by damped steps, as the Born charges had missed their sum rule) (99 atoms): 3,797 s on 16 vCPUs (AMD EPYC).", "r²SCAN+rVV10 force constants in VASP, with no result: 470 s on 16 vCPUs (AMD EPYC).", "r²SCAN+rVV10 elastic constants in VASP, 6 runs (99 to 101 atoms): 669 to 1,065 s each on 16 vCPUs (AMD EPYC, Intel Xeon).", "HSE06 levels in VASP, 4 runs (99 to 101 atoms): 57 to 91 s each on 16 vCPUs (AMD EPYC, Intel Xeon).", "r²SCAN optical spectrum in VASP, 4 runs (99 to 101 atoms): 222 to 393 s each on 16 vCPUs (AMD EPYC, Intel Xeon).", "r²SCAN response to a field in VASP, with no result, 2 runs: 2,737 to 2,810 s each on 16 vCPUs (AMD EPYC).", "r²SCAN+rVV10 force constants in VASP (101 atoms): 579 s on 16 vCPUs (AMD EPYC)."]}